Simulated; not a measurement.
{"formula": "Cs(NH3)OH", "space_group": "P2_1/c", "property": "effective masses", "method": {"name": "r²SCAN+rVV10 without spin–orbit coupling or phonons, as the bare bands' conductivity masses, averaged over each edge's carriers at 300 K", "program": "The DFT code and BoltzTraP2 26.3.1", "known_error": "We have no test on bands as narrow as its holes', whose masses depend strongly on the functional, and whose real carriers often hop as small polarons, while in our tests the electrons' masses of 12 semiconductors were 8% off HSE06's."}, "notes": ["A carrier's mass is the harmonic mean over directions.", "The distance to the next band is the least at one k-point, among the states within 0.1 eV of the edge.", "A density-of-states mass gives the effective density of states at 300 K, and can lie under the conductivity mass where a band isn't parabolic.", "Coordinates of k are in the reciprocal axes of the conventional cell.", "The remaining notes are on the crystal's structure and ground state.", "The gap in r²SCAN+rVV10 is typically 20 to 30% too narrow, by our tests."], "structure": {"cell": {"a": 4.357, "b": 18.19, "c": 7.945, "beta": 90.07}, "sites": [["Cs", "4e", 0.241, 0.2162, 0.4367], ["Cs", "4e", 0.247, 0.0639, 0.8338], ["O", "4e", 0.2819, 0.0492, 0.2339], ["O", "4e", 0.2728, 0.6962, 0.7447], ["N", "4e", 0.2193, 0.6553, 0.3897], ["N", "4e", 0.245, 0.5707, 0.0065], ["H", "4e", 0.0532, 0.5624, 0.0789], ["H", "4e", 0.1316, 0.0852, 0.197], ["H", "4e", 0.2508, 0.7064, 0.3354], ["H", "4e", 0.2521, 0.6634, 0.5172], ["H", "4e", 0.256, 0.5269, 0.9254], ["H", "4e", 0.2587, 0.6585, 0.8308], ["H", "4e", 0.3876, 0.6205, 0.3462], ["H", "4e", 0.426, 0.5658, 0.0897]], "relaxed_in": "r²SCAN+rVV10", "starting_structure": "a calculated one from the Materials Project"}, "values": {"electron_mass_mₑ": 0.42, "electron_masses_by_direction_mₑ": {"at 4° from c": 0.38, "at 4° from the normal to the bc plane": 0.44, "along b": 0.45}, "electron_density_of_states_mass_mₑ": 0.42, "effective_density_of_conduction_states_at_300_K_per_cm3": 6.7e+18, "conduction_bottom_at": "Γ", "distance_to_the_next_conduction_band_eV": 0.22, "hole_mass_mₑ": 18, "hole_masses_by_direction_mₑ": {"at 3° from the normal to the bc plane": 12, "along b": 21, "at 3° from c": 31}, "hole_density_of_states_mass_mₑ": 15, "effective_density_of_valence_states_at_300_K_per_cm3": 1.4e+21, "valence_top_at": "zone-boundary point k = (0.5, 0, 0)", "distance_to_the_next_valence_band_eV": 0.0}, "ground_state": {"method": "r²SCAN+rVV10", "program": "dft", "energy_above_hull_meV_per_atom": 0, "magnetic_order": "none"}, "run_times": {"this_property": ["r²SCAN+rVV10 single point with band energies, 7 runs (56 atoms, 18 k-points): from 8 s (bands at 1 k-point) to 1.7 min (bands at 320 k-points) on 16 vCPUs (AMD EPYC), summing to 5.1 min.", "BoltzTraP2, band interpolation and Boltzmann transport (56 atoms, 18 bands, 476 irreducible k-points): 27 s on 4 vCPUs (AMD EPYC).", "Together these used 83 vCPU-minutes."]}}